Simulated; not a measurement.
{"material": "amorphous Ti₀.₇Al₀.₃O₁.₈₅ on 4H-SiC", "family": "amorphous insulators on GaN and silicon carbide", "design": {"channel": "4H-SiC", "host": "Ti", "guest": "Al", "share": 0.3, "nitrogen": 0}, "what": "one periodic stack of amorphous Ti₀.₇Al₀.₃O₁.₈₅ and 4H-SiC(0001), with two interfaces", "formula": "Al10Ti24C120H24O75Si120", "method": "Quenched from the melt with the learned potential PET-MAD, and partly relaxed in r²SCAN with the channel's inner planes held. The barriers use this stack's line-up, HSE06 edges for the channel, and dielectric-dependent PBE0 edges for the vibrating glass. The channel is two mirrored halves, whose backs are capped with hydrogen and face each other across a gap.", "check_against_measurements": {"summary": "Barriers for holes were compared with 18 photoemission values from three groups, mostly of simple oxides on GaN. A change of insulator within one group's values was 0.63 eV off, against 1.03 eV for predicting no change, but among the metal oxides alone it was hardly better than predicting no change. Barriers for electrons failed the same check (1.6 eV off, no better than no change), and oxynitrides, the interface's own dipole and the other properties are unchecked.", "properties": {"barrier for holes": {"bar": "missed, with an error in a change of 0.63 eV, where 0.5 was allowed and predicting no change gives 1.03", "least_change_taken_as_resolved": "0.65 eV"}}, "failed": {"barrier for electrons": "an error in a change of 1.63 eV, against a bar of 0.50 and 1.60 for predicting no change"}}, "known_limit": "Against 12 measured cases on GaN and SiC, ten of this method's conduction edges were within about 0.8 eV, as often high as low. MgO's was about 3 eV too low, and that of an oxide of Al and Ti 1.5 eV too high. So a change in the barrier for electrons between insulators was no better than predicting none.", "caveats": ["By our own rule, a cell is partly crystallised if its cations' strongest Bragg peak is over half a perfect crystal's. Glassy ones have 0.15 to 0.4 of it, and some lie between.", "The hybrid's gaps of these glasses can miss those of real films by about 2 eV either way. Silica's is 9.9 eV against a measured 8.9 (Afanas'ev and Stesmans, 2000), and MgO's barriers on GaN are 2.3 eV for holes and 0.1 for electrons, against a measured 1.2 and 2.8 (Supardan and colleagues, 2019)."], "why_null": "On GaN, this method put the conduction edge about 3 eV too low for MgO, and 1.5 eV too high for an oxide of Al and Ti, so it gives no barrier for electrons for insulators like those.", "quench_ps": 13.8, "partly_crystallised": false, "strongest_bragg_peak_of_the_cations": 0.215, "barriers_ev": {"electrons": null, "holes": 2.313}, "r2scan_gap_at_one_k_point_ev": 1.984, "largest_force_left_ev_angstrom": 0.151, "structure_from_learned_potential": {"lattice_angstrom": [[9.228, 5.328, 0.0], [-9.228, 5.328, 0.0], [0.0, 0.0, 44.222]], "sites_fractional": [["Si", 0.9951, 0.4999, 0.6187], ["Si", 0.1633, 0.8342, 0.6187], ["Si", 0.9946, 0.0031, 0.6215], ["Si", 0.1615, 0.3325, 0.6197], ["Si", 0.3262, 0.6635, 0.6195], ["Si", 0.3311, 0.166, 0.6202], ["Si", 0.4996, 0.5019, 0.6209], ["Si", 0.6617, 0.8338, 0.619], ["Si", 0.4946, 0.9985, 0.62], ["Si", 0.6659, 0.3338, 0.6195], ["Si", 0.8282, 0.6709, 0.6206], ["Si", 0.8296, 0.1677, 0.6177], ["C", 0.1616, 0.6666, 0.6051], ["C", 0.3305, 0.0004, 0.6049], ["C", 0.1632, 0.1658, 0.6067], ["C", 0.3306, 0.4981, 0.6061], ["C", 0.4942, 0.8321, 0.606], ["C", 0.4977, 0.3331, 0.6065], ["C", 0.6632, 0.6678, 0.605], ["C", 0.8307, 0.0012, 0.6052], ["C", 0.6617, 0.1649, 0.6053], ["C", 0.8303, 0.5037, 0.6057], ["C", 0.9961, 0.8365, 0.6068], ["C", 0.997, 0.3343, 0.6044], ["Si", 0.1657, 0.6666, 0.5626], ["Si", 0.3331, 0.0003, 0.5626], ["Si", 0.1659, 0.1661, 0.5633], ["Si", 0.3331, 0.4996, 0.5632], ["Si", 0.4988, 0.833, 0.563], ["Si", 0.4996, 0.3333, 0.5633], ["Si", 0.666, 0.6665, 0.5628], ["Si", 0.8333, 0.0001, 0.5627], ["Si", 0.6654, 0.1661, 0.5626], ["Si", 0.8327, 0.501, 0.5629], ["Si", 0.999, 0.8341, 0.5633], ["Si", 0.9998, 0.3337, 0.5623], ["C", 0.1667, 0.5, 0.5486], ["C", 0.3333, 0.8333, 0.5486], ["C", 0.1667, 1.0, 0.5486], ["C", 0.3333, 0.3333, 0.5486], ["C", 0.5, 0.6667, 0.5486], ["C", 0.5, 0.1667, 0.5486], ["C", 0.6667, 0.5, 0.5486], ["C", 0.8333, 0.8333, 0.5486], ["C", 0.6667, 1.0, 0.5486], ["C", 0.8333, 0.3333, 0.5486], ["C", 0.0, 0.6667, 0.5486], ["C", 0.0, 0.1667, 0.5486], ["Si", 0.1667, 0.5, 0.5058], ["Si", 0.3333, 0.8333, 0.5058], ["Si", 0.1667, 1.0, 0.5058], ["Si", 0.3333, 0.3333, 0.5058], ["Si", 0.5, 0.6667, 0.5058], ["Si", 0.5, 0.1667, 0.5058], ["Si", 0.6667, 0.5, 0.5058], ["Si", 0.8333, 0.8333, 0.5058], ["Si", 0.6667, 1.0, 0.5058], ["Si", 0.8333, 0.3333, 0.5058], ["Si", 0.0, 0.6667, 0.5058], ["Si", 0.0, 0.1667, 0.5058], ["C", 0.1667, 0.6667, 0.4916], ["C", 0.3333, 0.0, 0.4916], ["C", 0.1667, 0.1667, 0.4916], ["C", 0.3333, 0.5, 0.4916], ["C", 0.5, 0.8333, 0.4916], ["C", 0.5, 0.3333, 0.4916], ["C", 0.6667, 0.6667, 0.4916], ["C", 0.8333, 0.0, 0.4916], ["C", 0.6667, 0.1667, 0.4916], ["C", 0.8333, 0.5, 0.4916], ["C", 0.0, 0.8333, 0.4916], ["C", 0.0, 0.3333, 0.4916], ["Si", 0.1667, 0.6667, 0.4489], ["Si", 0.3333, 0.0, 0.4489], ["Si", 0.1667, 0.1667, 0.4489], ["Si", 0.3333, 0.5, 0.4489], ["Si", 0.5, 0.8333, 0.4489], ["Si", 0.5, 0.3333, 0.4489], ["Si", 0.6667, 0.6667, 0.4489], ["Si", 0.8333, 0.0, 0.4489], ["Si", 0.6667, 0.1667, 0.4489], ["Si", 0.8333, 0.5, 0.4489], ["Si", 0.0, 0.8333, 0.4489], ["Si", 0.0, 0.3333, 0.4489], ["C", 1.0, 0.5, 0.4348], ["C", 0.1667, 0.8333, 0.4348], ["C", 0.0, 0.0, 0.4348], ["C", 0.1667, 0.3333, 0.4348], ["C", 0.3333, 0.6667, 0.4348], ["C", 0.3333, 0.1667, 0.4348], ["C", 0.5, 0.5, 0.4348], ["C", 0.6667, 0.8333, 0.4348], ["C", 0.5, 1.0, 0.4348], ["C", 0.6667, 0.3333, 0.4348], ["C", 0.8333, 0.6667, 0.4348], ["C", 0.8333, 0.1667, 0.4348], ["Si", 1.0, 0.5, 0.3919], ["Si", 0.1667, 0.8333, 0.3919], ["Si", 0.0, 0.0, 0.3919], ["Si", 0.1667, 0.3333, 0.3919], ["Si", 0.3333, 0.6667, 0.3919], ["Si", 0.3333, 0.1667, 0.3919], ["Si", 0.5, 0.5, 0.3919], ["Si", 0.6667, 0.8333, 0.3919], ["Si", 0.5, 1.0, 0.3919], ["Si", 0.6667, 0.3333, 0.3919], ["Si", 0.8333, 0.6667, 0.3919], ["Si", 0.8333, 0.1667, 0.3919], ["C", 0.1667, 0.6667, 0.3777], ["C", 0.3333, 0.0, 0.3777], ["C", 0.1667, 0.1667, 0.3777], ["C", 0.3333, 0.5, 0.3777], ["C", 0.5, 0.8333, 0.3777], ["C", 0.5, 0.3333, 0.3777], ["C", 0.6667, 0.6667, 0.3777], ["C", 0.8333, 0.0, 0.3777], ["C", 0.6667, 0.1667, 0.3777], ["C", 0.8333, 0.5, 0.3777], ["C", 0.0, 0.8333, 0.3777], ["C", 0.0, 0.3333, 0.3777], ["H", 0.1667, 0.6667, 0.3535], ["H", 0.3333, 0.0, 0.3535], ["H", 0.1667, 0.1667, 0.3535], ["H", 0.3333, 0.5, 0.3535], ["H", 0.5, 0.8333, 0.3535], ["H", 0.5, 0.3333, 0.3535], ["H", 0.6667, 0.6667, 0.3535], ["H", 0.8333, 0.0, 0.3535], ["H", 0.6667, 0.1667, 0.3535], ["H", 0.8333, 0.5, 0.3535], ["H", 0.0, 0.8333, 0.3535], ["H", 0.0, 0.3333, 0.3535], ["Si", 0.0035, 0.5046, 0.0001], ["Si", 0.1689, 0.8356, 0.0021], ["Si", 0.9979, 0.9996, 0.0004], ["Si", 0.1718, 0.3424, 0.9988], ["Si", 0.3375, 0.6725, 0.0018], ["Si", 0.3357, 0.166, 0.0007], ["Si", 0.5056, 0.5045, 0.0001], ["Si", 0.6686, 0.8388, 0.0001], ["Si", 0.4983, 0.0005, 0.9993], ["Si", 0.6661, 0.337, 0.998], ["Si", 0.8363, 0.6695, 0.0004], ["Si", 0.838, 0.1681, 0.9982], ["C", 0.1691, 0.6689, 0.0153], ["C", 0.3352, 0.0008, 0.0156], ["C", 0.1675, 0.1703, 0.0125], ["C", 0.3378, 0.5044, 0.0143], ["C", 0.5031, 0.838, 0.0147], ["C", 0.5009, 0.335, 0.0143], ["C", 0.671, 0.6725, 0.0142], ["C", 0.8342, 0.0031, 0.0148], ["C", 0.6688, 0.1692, 0.0116], ["C", 0.8344, 0.5012, 0.0139], ["C", 0.0015, 0.8353, 0.0148], ["C", 0.002, 0.3359, 0.0131], ["Si", 0.1669, 0.6668, 0.0575], ["Si", 0.334, 0.0001, 0.0575], ["Si", 0.1667, 0.1677, 0.0563], ["Si", 0.334, 0.5004, 0.0569], ["Si", 0.5007, 0.8344, 0.0572], ["Si", 0.5004, 0.3336, 0.0567], ["Si", 0.6676, 0.6679, 0.0568], ["Si", 0.8332, 0.0006, 0.057], ["Si", 0.6671, 0.1673, 0.0558], ["Si", 0.8332, 0.4998, 0.0567], ["Si", 0.9998, 0.8335, 0.0572], ["Si", 0.0001, 0.3334, 0.0564], ["C", 0.1667, 0.5, 0.071], ["C", 0.3333, 0.8333, 0.071], ["C", 0.1667, 1.0, 0.071], ["C", 0.3333, 0.3333, 0.071], ["C", 0.5, 0.6667, 0.071], ["C", 0.5, 0.1667, 0.071], ["C", 0.6667, 0.5, 0.071], ["C", 0.8333, 0.8333, 0.071], ["C", 0.6667, 1.0, 0.071], ["C", 0.8333, 0.3333, 0.071], ["C", 0.0, 0.6667, 0.071], ["C", 0.0, 0.1667, 0.071], ["Si", 0.1667, 0.5, 0.1139], ["Si", 0.3333, 0.8333, 0.1139], ["Si", 0.1667, 1.0, 0.1139], ["Si", 0.3333, 0.3333, 0.1139], ["Si", 0.5, 0.6667, 0.1139], ["Si", 0.5, 0.1667, 0.1139], ["Si", 0.6667, 0.5, 0.1139], ["Si", 0.8333, 0.8333, 0.1139], ["Si", 0.6667, 1.0, 0.1139], ["Si", 0.8333, 0.3333, 0.1139], ["Si", 0.0, 0.6667, 0.1139], ["Si", 0.0, 0.1667, 0.1139], ["C", 0.1667, 0.6667, 0.1281], ["C", 0.3333, 0.0, 0.1281], ["C", 0.1667, 0.1667, 0.1281], ["C", 0.3333, 0.5, 0.1281], ["C", 0.5, 0.8333, 0.1281], ["C", 0.5, 0.3333, 0.1281], ["C", 0.6667, 0.6667, 0.1281], ["C", 0.8333, 0.0, 0.1281], ["C", 0.6667, 0.1667, 0.1281], ["C", 0.8333, 0.5, 0.1281], ["C", 0.0, 0.8333, 0.1281], ["C", 0.0, 0.3333, 0.1281], ["Si", 0.1667, 0.6667, 0.1708], ["Si", 0.3333, 0.0, 0.1708], ["Si", 0.1667, 0.1667, 0.1708], ["Si", 0.3333, 0.5, 0.1708], ["Si", 0.5, 0.8333, 0.1708], ["Si", 0.5, 0.3333, 0.1708], ["Si", 0.6667, 0.6667, 0.1708], ["Si", 0.8333, 0.0, 0.1708], ["Si", 0.6667, 0.1667, 0.1708], ["Si", 0.8333, 0.5, 0.1708], ["Si", 0.0, 0.8333, 0.1708], ["Si", 0.0, 0.3333, 0.1708], ["C", 1.0, 0.5, 0.1849], ["C", 0.1667, 0.8333, 0.1849], ["C", 0.0, 0.0, 0.1849], ["C", 0.1667, 0.3333, 0.1849], ["C", 0.3333, 0.6667, 0.1849], ["C", 0.3333, 0.1667, 0.1849], ["C", 0.5, 0.5, 0.1849], ["C", 0.6667, 0.8333, 0.1849], ["C", 0.5, 1.0, 0.1849], ["C", 0.6667, 0.3333, 0.1849], ["C", 0.8333, 0.6667, 0.1849], ["C", 0.8333, 0.1667, 0.1849], ["Si", 1.0, 0.5, 0.2277], ["Si", 0.1667, 0.8333, 0.2277], ["Si", 0.0, 0.0, 0.2277], ["Si", 0.1667, 0.3333, 0.2277], ["Si", 0.3333, 0.6667, 0.2277], ["Si", 0.3333, 0.1667, 0.2277], ["Si", 0.5, 0.5, 0.2277], ["Si", 0.6667, 0.8333, 0.2277], ["Si", 0.5, 1.0, 0.2277], ["Si", 0.6667, 0.3333, 0.2277], ["Si", 0.8333, 0.6667, 0.2277], ["Si", 0.8333, 0.1667, 0.2277], ["C", 0.1667, 0.6667, 0.242], ["C", 0.3333, 0.0, 0.242], ["C", 0.1667, 0.1667, 0.242], ["C", 0.3333, 0.5, 0.242], ["C", 0.5, 0.8333, 0.242], ["C", 0.5, 0.3333, 0.242], ["C", 0.6667, 0.6667, 0.242], ["C", 0.8333, 0.0, 0.242], ["C", 0.6667, 0.1667, 0.242], ["C", 0.8333, 0.5, 0.242], ["C", 0.0, 0.8333, 0.242], ["C", 0.0, 0.3333, 0.242], ["H", 0.1667, 0.6667, 0.2662], ["H", 0.3333, 0.0, 0.2662], ["H", 0.1667, 0.1667, 0.2662], ["H", 0.3333, 0.5, 0.2662], ["H", 0.5, 0.8333, 0.2662], ["H", 0.5, 0.3333, 0.2662], ["H", 0.6667, 0.6667, 0.2662], ["H", 0.8333, 0.0, 0.2662], ["H", 0.6667, 0.1667, 0.2662], ["H", 0.8333, 0.5, 0.2662], ["H", 0.0, 0.8333, 0.2662], ["H", 0.0, 0.3333, 0.2662], ["O", 0.7987, 0.1338, 0.8279], ["Ti", 0.6346, 0.3465, 0.735], ["Ti", 0.9918, 0.6488, 0.936], ["Ti", 0.2998, 0.989, 0.9391], ["Al", 0.4686, 0.8774, 0.775], ["Al", 0.1383, 0.4999, 0.8773], ["O", 0.4088, 0.3743, 0.8596], ["Al", 0.6419, 0.7345, 0.7444], ["O", 0.1647, 0.835, 0.9649], ["O", 0.2437, 0.5971, 0.8096], ["O", 0.6592, 0.3311, 0.8465], ["Ti", 0.3198, 0.9912, 0.6757], ["O", 0.4929, 0.6509, 0.8523], ["O", 0.4452, 0.2256, 0.8055], ["O", 0.028, 0.6917, 0.8105], ["O", 0.8329, 0.1782, 0.6552], ["O", 0.0867, 0.1952, 0.803], ["O", 0.6677, 0.8559, 0.9626], ["O", 0.539, 0.9166, 0.8547], ["O", 0.1865, 0.378, 0.9621], ["Ti", 0.3389, 0.539, 0.7812], ["O", 0.5282, 0.5161, 0.9639], ["O", 0.8402, 0.5418, 0.9152], ["O", 0.8438, 0.0412, 0.7045], ["O", 0.4315, 0.2695, 0.7423], ["O", 0.9949, 0.3331, 0.6996], ["O", 0.478, 0.9964, 0.6574], ["O", 0.7745, 0.8765, 0.8449], ["O", 0.6917, 0.3353, 0.656], ["O", 0.3278, 0.1503, 0.6575], ["Al", 0.0246, 0.186, 0.6849], ["O", 0.6688, 0.4681, 0.7067], ["O", 0.3577, 0.876, 0.8111], ["Al", 0.218, 0.7893, 0.8881], ["O", 0.8398, 0.6623, 0.9629], ["O", 0.439, 0.6702, 0.9155], ["Al", 0.0684, 0.5517, 0.8221], ["O", 0.994, 0.7127, 0.7517], ["O", 0.1831, 0.8947, 0.8591], ["O", 0.8202, 0.6863, 0.6577], ["O", 0.7382, 0.4595, 0.7666], ["O", 0.5173, 0.7673, 0.7998], ["O", 0.516, 0.0613, 0.7644], ["Ti", 0.1734, 0.5115, 0.6833], ["Ti", 0.1924, 0.8769, 0.8177], ["Ti", 0.294, 0.3558, 0.7293], ["O", 0.0221, 0.5248, 0.9635], ["O", 0.28, 0.9472, 0.716], ["Ti", 0.3857, 0.1221, 0.7721], ["O", 0.7858, 0.196, 0.8808], ["O", 0.8526, 0.1555, 0.961], ["O", 0.3724, 0.8908, 0.9122], ["O", 0.8478, 0.1511, 0.7618], ["O", 0.6889, 0.5776, 0.8215], ["O", 0.0965, 0.8233, 0.9114], ["Ti", 0.6665, 0.5051, 0.9382], ["O", 0.7127, 0.7408, 0.707], ["O", 0.7627, 0.7484, 0.7747], ["Ti", 0.8482, 0.006, 0.9386], ["O", 0.9353, 0.3899, 0.8052], ["O", 0.1425, 0.3233, 0.6565], ["Ti", 0.2412, 0.5326, 0.9362], ["O", 0.516, 0.5081, 0.6573], ["Ti", 0.509, 0.8465, 0.9324], ["Ti", 0.1765, 0.7641, 0.7342], ["Ti", 0.5373, 0.387, 0.8308], ["Al", 0.6651, 0.5906, 0.681], ["Ti", 0.7168, 0.0023, 0.8656], ["O", 0.4792, 0.5736, 0.7514], ["O", 0.1571, 0.1996, 0.7115], ["Ti", 0.2176, 0.2882, 0.8347], ["O", 0.6768, 0.9439, 0.91], ["O", 0.1465, 0.1188, 0.8559], ["Al", 0.4418, 0.5314, 0.886], ["O", 0.3462, 0.6844, 0.9646], ["O", 0.198, 0.3952, 0.7591], ["O", 0.2032, 0.9847, 0.7847], ["O", 0.976, 0.0119, 0.6598], ["O", 0.133, 0.6004, 0.9119], ["O", 0.6666, 0.8415, 0.6553], ["O", 0.6593, 0.3518, 0.9614], ["Ti", 0.9356, 0.22, 0.7983], ["O", 0.4767, 0.9828, 0.9622], ["O", 0.2733, 0.0963, 0.9097], ["Ti", 0.7314, 0.0749, 0.7318], ["Ti", 0.835, 0.3222, 0.6782], ["O", 0.3076, 0.7473, 0.7568], ["Ti", 0.6478, 0.7266, 0.824], ["Ti", 0.8144, 0.3083, 0.8493], ["O", 0.3777, 0.4298, 0.8066], ["Ti", 0.8585, 0.6452, 0.7801], ["O", 0.9569, 0.0166, 0.9054], ["O", 0.1355, 0.6321, 0.7065], ["O", 0.9721, 0.9815, 0.9639], ["O", 0.3097, 0.4893, 0.7026], ["O", 0.1271, 0.3751, 0.8487], ["O", 0.337, 0.1407, 0.9646], ["Al", 0.399, 0.7494, 0.8348], ["O", 0.9879, 0.4847, 0.6561], ["O", 0.2487, 0.446, 0.8995], ["O", 0.171, 0.8448, 0.6559], ["O", 0.2516, 0.6834, 0.8617], ["Al", 0.8059, 0.8893, 0.6806], ["O", 0.9804, 0.4914, 0.859], ["O", 0.3, 0.6442, 0.6557], ["Ti", 0.1118, 0.0046, 0.8878], ["O", 0.6074, 0.886, 0.7456], ["O", 0.5768, 0.5161, 0.9056], ["O", 0.7059, 0.2308, 0.7153]]}, "structure_after_r2scan": {"lattice_angstrom": [[9.228, 5.328, 0.0], [-9.228, 5.328, 0.0], [0.0, 0.0, 44.222]], "sites_fractional": [["Si", 0.9966, 0.4984, 0.6188], ["Si", 0.1641, 0.8325, 0.6188], ["Si", 0.9957, 0.0014, 0.6209], ["Si", 0.1628, 0.3309, 0.6195], ["Si", 0.3278, 0.6617, 0.6196], ["Si", 0.3317, 0.1646, 0.6203], ["Si", 0.5018, 0.5004, 0.621], ["Si", 0.6626, 0.8326, 0.6194], ["Si", 0.4955, 0.9972, 0.6198], ["Si", 0.6674, 0.3321, 0.6197], ["Si", 0.8297, 0.6703, 0.6204], ["Si", 0.8306, 0.1659, 0.6175], ["C", 0.163, 0.6653, 0.6054], ["C", 0.331, 0.999, 0.6049], ["C", 0.1644, 0.1648, 0.6066], ["C", 0.3323, 0.4968, 0.6062], ["C", 0.4951, 0.8307, 0.6061], ["C", 0.4991, 0.3317, 0.6067], ["C", 0.6642, 0.6669, 0.6051], ["C", 0.8313, 0.9996, 0.6051], ["C", 0.6628, 0.1638, 0.6053], ["C", 0.8315, 0.5028, 0.6061], ["C", 0.9975, 0.8352, 0.6066], ["C", 0.9981, 0.3331, 0.6045], ["Si", 0.1659, 0.6663, 0.5627], ["Si", 0.3332, 1.0, 0.5626], ["Si", 0.1661, 0.1659, 0.5632], ["Si", 0.3335, 0.4993, 0.5632], ["Si", 0.4989, 0.8326, 0.5631], ["Si", 0.4998, 0.3329, 0.5634], ["Si", 0.666, 0.6664, 0.5629], ["Si", 0.8333, 0.9998, 0.5626], ["Si", 0.6655, 0.1658, 0.5626], ["Si", 0.8329, 0.5008, 0.563], ["Si", 0.9993, 0.8338, 0.5632], ["Si", 0.9999, 0.3334, 0.5623], ["C", 0.1667, 0.5, 0.5486], ["C", 0.3333, 0.8333, 0.5486], ["C", 0.1667, 1.0, 0.5486], ["C", 0.3333, 0.3333, 0.5486], ["C", 0.5, 0.6667, 0.5486], ["C", 0.5, 0.1667, 0.5486], ["C", 0.6667, 0.5, 0.5486], ["C", 0.8333, 0.8333, 0.5486], ["C", 0.6667, 1.0, 0.5486], ["C", 0.8333, 0.3333, 0.5486], ["C", 0.0, 0.6667, 0.5486], ["C", 0.0, 0.1667, 0.5486], ["Si", 0.1667, 0.5, 0.5058], ["Si", 0.3333, 0.8333, 0.5058], ["Si", 0.1667, 1.0, 0.5058], ["Si", 0.3333, 0.3333, 0.5058], ["Si", 0.5, 0.6667, 0.5058], ["Si", 0.5, 0.1667, 0.5058], ["Si", 0.6667, 0.5, 0.5058], ["Si", 0.8333, 0.8333, 0.5058], ["Si", 0.6667, 1.0, 0.5058], ["Si", 0.8333, 0.3333, 0.5058], ["Si", 0.0, 0.6667, 0.5058], ["Si", 0.0, 0.1667, 0.5058], ["C", 0.1667, 0.6667, 0.4916], ["C", 0.3333, 0.0, 0.4916], ["C", 0.1667, 0.1667, 0.4916], ["C", 0.3333, 0.5, 0.4916], ["C", 0.5, 0.8333, 0.4916], ["C", 0.5, 0.3333, 0.4916], ["C", 0.6667, 0.6667, 0.4916], ["C", 0.8333, 0.0, 0.4916], ["C", 0.6667, 0.1667, 0.4916], ["C", 0.8333, 0.5, 0.4916], ["C", 0.0, 0.8333, 0.4916], ["C", 0.0, 0.3333, 0.4916], ["Si", 0.1667, 0.6667, 0.4489], ["Si", 0.3333, 0.0, 0.4489], ["Si", 0.1667, 0.1667, 0.4489], ["Si", 0.3333, 0.5, 0.4489], ["Si", 0.5, 0.8333, 0.4489], ["Si", 0.5, 0.3333, 0.4489], ["Si", 0.6667, 0.6667, 0.4489], ["Si", 0.8333, 0.0, 0.4489], ["Si", 0.6667, 0.1667, 0.4489], ["Si", 0.8333, 0.5, 0.4489], ["Si", 0.0, 0.8333, 0.4489], ["Si", 0.0, 0.3333, 0.4489], ["C", 1.0, 0.5, 0.4348], ["C", 0.1667, 0.8333, 0.4348], ["C", 0.0, 0.0, 0.4348], ["C", 0.1667, 0.3333, 0.4348], ["C", 0.3333, 0.6667, 0.4348], ["C", 0.3333, 0.1667, 0.4348], ["C", 0.5, 0.5, 0.4348], ["C", 0.6667, 0.8333, 0.4348], ["C", 0.5, 1.0, 0.4348], ["C", 0.6667, 0.3333, 0.4348], ["C", 0.8333, 0.6667, 0.4348], ["C", 0.8333, 0.1667, 0.4348], ["Si", 1.0, 0.5, 0.3919], ["Si", 0.1667, 0.8333, 0.3919], ["Si", 0.0, 0.0, 0.3919], ["Si", 0.1667, 0.3333, 0.3919], ["Si", 0.3333, 0.6667, 0.3919], ["Si", 0.3333, 0.1667, 0.3919], ["Si", 0.5, 0.5, 0.3919], ["Si", 0.6667, 0.8333, 0.3919], ["Si", 0.5, 1.0, 0.3919], ["Si", 0.6667, 0.3333, 0.3919], ["Si", 0.8333, 0.6667, 0.3919], ["Si", 0.8333, 0.1667, 0.3919], ["C", 0.1667, 0.6667, 0.3777], ["C", 0.3333, 0.0, 0.3777], ["C", 0.1667, 0.1667, 0.3777], ["C", 0.3333, 0.5, 0.3777], ["C", 0.5, 0.8333, 0.3777], ["C", 0.5, 0.3333, 0.3777], ["C", 0.6667, 0.6667, 0.3777], ["C", 0.8333, 0.0, 0.3777], ["C", 0.6667, 0.1667, 0.3777], ["C", 0.8333, 0.5, 0.3777], ["C", 0.0, 0.8333, 0.3777], ["C", 0.0, 0.3333, 0.3777], ["H", 0.1667, 0.6667, 0.3535], ["H", 0.3333, 0.0, 0.3535], ["H", 0.1667, 0.1667, 0.3535], ["H", 0.3333, 0.5, 0.3535], ["H", 0.5, 0.8333, 0.3535], ["H", 0.5, 0.3333, 0.3535], ["H", 0.6667, 0.6667, 0.3535], ["H", 0.8333, 0.0, 0.3535], ["H", 0.6667, 0.1667, 0.3535], ["H", 0.8333, 0.5, 0.3535], ["H", 0.0, 0.8333, 0.3535], ["H", 0.0, 0.3333, 0.3535], ["Si", 0.0024, 0.5016, 0.0003], ["Si", 0.1689, 0.8341, 0.0013], ["Si", 0.9981, 0.9975, 0.0002], ["Si", 0.1719, 0.3398, 0.9989], ["Si", 0.3372, 0.6697, 0.0014], ["Si", 0.337, 0.1654, 0.0008], ["Si", 0.505, 0.5012, 0.0002], ["Si", 0.669, 0.836, 0.0004], ["Si", 0.5002, 0.9987, 0.9997], ["Si", 0.6657, 0.3333, 0.999], ["Si", 0.8361, 0.6659, 0.9997], ["Si", 0.8383, 0.1658, 0.9983], ["C", 0.1693, 0.6677, 0.0147], ["C", 0.3354, 0.999, 0.0153], ["C", 0.168, 0.1682, 0.0123], ["C", 0.3379, 0.5025, 0.0142], ["C", 0.503, 0.8351, 0.0146], ["C", 0.5009, 0.3332, 0.0147], ["C", 0.6711, 0.6697, 0.0138], ["C", 0.8346, 0.0008, 0.0148], ["C", 0.6696, 0.1668, 0.012], ["C", 0.8339, 0.4991, 0.014], ["C", 0.0013, 0.8327, 0.0141], ["C", 0.0022, 0.3338, 0.0132], ["Si", 0.1671, 0.6669, 0.0572], ["Si", 0.3339, 0.9996, 0.0573], ["Si", 0.1667, 0.1672, 0.0562], ["Si", 0.3341, 0.5001, 0.0569], ["Si", 0.5006, 0.8338, 0.0571], ["Si", 0.5001, 0.3332, 0.0569], ["Si", 0.6677, 0.6674, 0.0567], ["Si", 0.8333, 0.0002, 0.057], ["Si", 0.6673, 0.1667, 0.056], ["Si", 0.8331, 0.4996, 0.0567], ["Si", 0.9997, 0.8328, 0.0569], ["Si", 0.0, 0.3329, 0.0564], ["C", 0.1667, 0.5, 0.071], ["C", 0.3333, 0.8333, 0.071], ["C", 0.1667, 1.0, 0.071], ["C", 0.3333, 0.3333, 0.071], ["C", 0.5, 0.6667, 0.071], ["C", 0.5, 0.1667, 0.071], ["C", 0.6667, 0.5, 0.071], ["C", 0.8333, 0.8333, 0.071], ["C", 0.6667, 1.0, 0.071], ["C", 0.8333, 0.3333, 0.071], ["C", 0.0, 0.6667, 0.071], ["C", 0.0, 0.1667, 0.071], ["Si", 0.1667, 0.5, 0.1139], ["Si", 0.3333, 0.8333, 0.1139], ["Si", 0.1667, 1.0, 0.1139], ["Si", 0.3333, 0.3333, 0.1139], ["Si", 0.5, 0.6667, 0.1139], ["Si", 0.5, 0.1667, 0.1139], ["Si", 0.6667, 0.5, 0.1139], ["Si", 0.8333, 0.8333, 0.1139], ["Si", 0.6667, 1.0, 0.1139], ["Si", 0.8333, 0.3333, 0.1139], ["Si", 0.0, 0.6667, 0.1139], ["Si", 0.0, 0.1667, 0.1139], ["C", 0.1667, 0.6667, 0.1281], ["C", 0.3333, 0.0, 0.1281], ["C", 0.1667, 0.1667, 0.1281], ["C", 0.3333, 0.5, 0.1281], ["C", 0.5, 0.8333, 0.1281], ["C", 0.5, 0.3333, 0.1281], ["C", 0.6667, 0.6667, 0.1281], ["C", 0.8333, 0.0, 0.1281], ["C", 0.6667, 0.1667, 0.1281], ["C", 0.8333, 0.5, 0.1281], ["C", 0.0, 0.8333, 0.1281], ["C", 0.0, 0.3333, 0.1281], ["Si", 0.1667, 0.6667, 0.1708], ["Si", 0.3333, 0.0, 0.1708], ["Si", 0.1667, 0.1667, 0.1708], ["Si", 0.3333, 0.5, 0.1708], ["Si", 0.5, 0.8333, 0.1708], ["Si", 0.5, 0.3333, 0.1708], ["Si", 0.6667, 0.6667, 0.1708], ["Si", 0.8333, 0.0, 0.1708], ["Si", 0.6667, 0.1667, 0.1708], ["Si", 0.8333, 0.5, 0.1708], ["Si", 0.0, 0.8333, 0.1708], ["Si", 0.0, 0.3333, 0.1708], ["C", 1.0, 0.5, 0.1849], ["C", 0.1667, 0.8333, 0.1849], ["C", 0.0, 0.0, 0.1849], ["C", 0.1667, 0.3333, 0.1849], ["C", 0.3333, 0.6667, 0.1849], ["C", 0.3333, 0.1667, 0.1849], ["C", 0.5, 0.5, 0.1849], ["C", 0.6667, 0.8333, 0.1849], ["C", 0.5, 1.0, 0.1849], ["C", 0.6667, 0.3333, 0.1849], ["C", 0.8333, 0.6667, 0.1849], ["C", 0.8333, 0.1667, 0.1849], ["Si", 1.0, 0.5, 0.2277], ["Si", 0.1667, 0.8333, 0.2277], ["Si", 0.0, 0.0, 0.2277], ["Si", 0.1667, 0.3333, 0.2277], ["Si", 0.3333, 0.6667, 0.2277], ["Si", 0.3333, 0.1667, 0.2277], ["Si", 0.5, 0.5, 0.2277], ["Si", 0.6667, 0.8333, 0.2277], ["Si", 0.5, 1.0, 0.2277], ["Si", 0.6667, 0.3333, 0.2277], ["Si", 0.8333, 0.6667, 0.2277], ["Si", 0.8333, 0.1667, 0.2277], ["C", 0.1667, 0.6667, 0.242], ["C", 0.3333, 0.0, 0.242], ["C", 0.1667, 0.1667, 0.242], ["C", 0.3333, 0.5, 0.242], ["C", 0.5, 0.8333, 0.242], ["C", 0.5, 0.3333, 0.242], ["C", 0.6667, 0.6667, 0.242], ["C", 0.8333, 0.0, 0.242], ["C", 0.6667, 0.1667, 0.242], ["C", 0.8333, 0.5, 0.242], ["C", 0.0, 0.8333, 0.242], ["C", 0.0, 0.3333, 0.242], ["H", 0.1667, 0.6667, 0.2662], ["H", 0.3333, 0.0, 0.2662], ["H", 0.1667, 0.1667, 0.2662], ["H", 0.3333, 0.5, 0.2662], ["H", 0.5, 0.8333, 0.2662], ["H", 0.5, 0.3333, 0.2662], ["H", 0.6667, 0.6667, 0.2662], ["H", 0.8333, 0.0, 0.2662], ["H", 0.6667, 0.1667, 0.2662], ["H", 0.8333, 0.5, 0.2662], ["H", 0.0, 0.8333, 0.2662], ["H", 0.0, 0.3333, 0.2662], ["O", 0.818, 0.1151, 0.8278], ["Ti", 0.6439, 0.3401, 0.7348], ["Ti", 0.9819, 0.6261, 0.9345], ["Ti", 0.3141, 0.99, 0.9413], ["Al", 0.4788, 0.8645, 0.7756], ["Al", 0.1483, 0.4842, 0.8766], ["O", 0.4174, 0.3508, 0.8601], ["Al", 0.652, 0.725, 0.7449], ["O", 0.1695, 0.838, 0.9636], ["O", 0.2552, 0.5807, 0.8098], ["O", 0.6722, 0.3092, 0.8449], ["Ti", 0.3215, 0.9886, 0.6753], ["O", 0.4995, 0.6314, 0.8521], ["O", 0.4538, 0.2073, 0.8057], ["O", 0.0387, 0.6744, 0.8091], ["O", 0.836, 0.1755, 0.6552], ["O", 0.1038, 0.1756, 0.8023], ["O", 0.6692, 0.8516, 0.9627], ["O", 0.5598, 0.9015, 0.8545], ["O", 0.1875, 0.3718, 0.962], ["Ti", 0.3537, 0.52, 0.7824], ["O", 0.5247, 0.5075, 0.9638], ["O", 0.8292, 0.5061, 0.9161], ["O", 0.8462, 0.0327, 0.7041], ["O", 0.4407, 0.2572, 0.742], ["O", 0.998, 0.3269, 0.6996], ["O", 0.4793, 0.9949, 0.6572], ["O", 0.7883, 0.8549, 0.8457], ["O", 0.6953, 0.3318, 0.6562], ["O", 0.3278, 0.1475, 0.6576], ["Al", 0.0248, 0.1789, 0.6844], ["O", 0.6794, 0.4636, 0.7066], ["O", 0.3727, 0.8619, 0.812], ["Al", 0.217, 0.7704, 0.888], ["O", 0.8379, 0.6536, 0.9618], ["O", 0.4466, 0.6599, 0.9159], ["Al", 0.0778, 0.5343, 0.8203], ["O", 0.9994, 0.7058, 0.7504], ["O", 0.1955, 0.8804, 0.858], ["O", 0.8232, 0.6883, 0.6577], ["O", 0.7497, 0.4484, 0.7668], ["O", 0.526, 0.7497, 0.8], ["O", 0.5284, 0.0494, 0.765], ["Ti", 0.1794, 0.5046, 0.6831], ["Ti", 0.2052, 0.8598, 0.8175], ["Ti", 0.2983, 0.341, 0.7284], ["O", 0.015, 0.5169, 0.9638], ["O", 0.2886, 0.9433, 0.7159], ["Ti", 0.3962, 0.1084, 0.7718], ["O", 0.8054, 0.1819, 0.8803], ["O", 0.8503, 0.1502, 0.9611], ["O", 0.3672, 0.8752, 0.913], ["O", 0.8615, 0.1371, 0.7615], ["O", 0.6966, 0.5599, 0.8226], ["O", 0.0686, 0.7832, 0.9058], ["Ti", 0.6634, 0.4919, 0.9395], ["O", 0.7192, 0.7338, 0.7072], ["O", 0.7703, 0.7347, 0.7756], ["Ti", 0.846, 0.0005, 0.9391], ["O", 0.9487, 0.3703, 0.8041], ["O", 0.1449, 0.3208, 0.6565], ["Ti", 0.253, 0.5241, 0.9356], ["O", 0.5215, 0.5048, 0.6575], ["Ti", 0.5074, 0.8359, 0.9326], ["Ti", 0.1863, 0.7608, 0.7339], ["Ti", 0.5485, 0.3685, 0.8312], ["Al", 0.6703, 0.5847, 0.6811], ["Ti", 0.7355, 0.9851, 0.8668], ["O", 0.4913, 0.5621, 0.7519], ["O", 0.1579, 0.1881, 0.7106], ["Ti", 0.2257, 0.2623, 0.8357], ["O", 0.6757, 0.9361, 0.9105], ["O", 0.1456, 0.0919, 0.8559], ["Al", 0.4486, 0.5137, 0.8853], ["O", 0.3479, 0.68, 0.9639], ["O", 0.2103, 0.3783, 0.7597], ["O", 0.2167, 0.9664, 0.7839], ["O", 0.9786, 0.0089, 0.6593], ["O", 0.1361, 0.5805, 0.9117], ["O", 0.6686, 0.8401, 0.6557], ["O", 0.6545, 0.3401, 0.9623], ["Ti", 0.9533, 0.2024, 0.798], ["O", 0.4827, 0.9815, 0.9623], ["O", 0.255, 0.064, 0.9104], ["Ti", 0.7381, 0.0656, 0.7325], ["Ti", 0.8396, 0.3195, 0.6781], ["O", 0.3151, 0.7457, 0.7569], ["Ti", 0.6584, 0.7099, 0.8241], ["Ti", 0.8288, 0.2886, 0.8481], ["O", 0.3902, 0.4105, 0.8073], ["Ti", 0.871, 0.6351, 0.7796], ["O", 0.9443, 0.9956, 0.9039], ["O", 0.1436, 0.6258, 0.7069], ["O", 0.9732, 0.979, 0.9635], ["O", 0.3133, 0.4792, 0.7032], ["O", 0.1368, 0.352, 0.8491], ["O", 0.3439, 0.1443, 0.9644], ["Al", 0.4107, 0.7338, 0.8355], ["O", 0.9912, 0.4814, 0.6563], ["O", 0.2607, 0.4343, 0.899], ["O", 0.1717, 0.8413, 0.6561], ["O", 0.2631, 0.6699, 0.8623], ["Al", 0.8096, 0.8801, 0.6799], ["O", 0.9927, 0.4748, 0.8573], ["O", 0.3038, 0.6396, 0.6559], ["Ti", 0.0963, 0.9724, 0.8881], ["O", 0.6177, 0.8754, 0.7467], ["O", 0.5832, 0.5038, 0.9054], ["O", 0.7133, 0.2237, 0.716]]}, "definitions": "The barrier for holes is the channel's valence edge less the insulator's, and that for electrons is the insulator's conduction edge less the channel's. By our own rule, the glass's valence edge passes over one filled level for every 20 anions, which in oxides usually puts it 0.2 to 0.7 eV under the highest, and with nitrogen can put it further. Its conduction edge passes over up to as many empty levels that are spread over fewer than ten atoms.", "run_times": ["r²SCAN and HSE06 on the channel's crystal (8 atoms): 8 s on 16 vCPUs (Intel Xeon).", "melt, quench and vibrations of the glass with PET-MAD, 6 runs (114 atoms): 1,011 to 3,259 s each on 4 vCPUs (AMD EPYC, Intel Xeon).", "r²SCAN relaxation of the glass in the DFT code, 6 runs (114 atoms): 155 to 1,145 s each on 16 vCPUs (AMD EPYC, Intel Xeon).", "levels of the glass in the DFT code, once with HSE06 and twice with dielectric-dependent PBE0, 6 runs (114 atoms): 428 to 789 s each on 16 vCPUs (AMD EPYC, Intel Xeon).", "melt and quench of the insulator on the channel with PET-MAD, 10 runs (277 atoms): 610 to 2,053 s each on 16 vCPUs (AMD EPYC, Intel Xeon).", "r²SCAN relaxation of the stack in the DFT code, 10 runs (373 atoms): 211 to 459 s each on 16 vCPUs (AMD EPYC, Intel Xeon)."]}